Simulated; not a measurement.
{"formula": "LaCu2Ga", "space_group": "P6_3/mmc", "property": "orbital make-up of the electronic states", "method": {"name": "r²SCAN, with Löwdin's projections of the states", "program": "our DFT code", "known_error": "In our tests on 61 crystals, our DFT code and VASP agreed within 0.05 eV on a centre and 1 point on a share nine times in ten, but another choice of orbitals often changes a share by 10 to 60% of itself, and typically moves a centre by 0.1 eV, or by 0.3 for an early metal's d and 0.7 for a metal's p."}, "notes": ["Our DFT code projects the states on free atoms' orbitals, made orthogonal by Löwdin's method, and our own script averages over energy, so counts and shares are approximate.", "A shell's centre is the mean energy of the middle 80% of its filled states, over all its element's atoms, and its marks are the means around their 10% and 90% points. Its count includes its share of the bonds, so a formally empty shell has one too.", "Energies are from the Fermi level, and states are counted down to −12 eV, or −17 for La 5d, Ga 4s and Ga 4p. A shell may have gaps between its marks, so its centre is a mean and needn't be a level. Weight in a distant band can pull a mark far out, and the centre too.", "Densities of states are of both spins, and are converged to about 5%, except beside narrow peaks and in dips. Those at the Fermi level are averaged over about 0.1 eV, so beside a steep edge they take in its tail.", "The rest of the states lies in shells that aren't named, such as most elements' outer s, or in no orbital, as between the atoms. Most metals' empty p shells aren't projected on, so their neighbours' counts and shares take in part of that weight.", "The d shell of La is wide enough to take in part of the neighbours' states, so its weight in the filled states and at the Fermi level can be too high.", "The f shell of La is empty in the free atom, so its count is mixed in from other states, and its weight in the filled states and at the Fermi level depends much on the projection."], "caution": "The crystal's structure or ground state is in some doubt; see the notes after the results.", "values": {"filled_shells": {"La 5d": {"electrons_per_atom": 2.2, "centre_eV": -2.03, "lower_mark_eV": -5.9, "upper_mark_eV": -0.2}, "La 4f": {"electrons_per_atom": 0.2, "centre_eV": -1.82, "lower_mark_eV": -4.4, "upper_mark_eV": -0.2}, "Cu 3d": {"electrons_per_atom": 9.7, "centre_eV": -3.37, "lower_mark_eV": -4.2, "upper_mark_eV": -2.6}, "Ga 4s": {"electrons_per_atom": 1.2, "centre_eV": -6.93, "lower_mark_eV": -8.5, "upper_mark_eV": -2.3}, "Ga 4p": {"electrons_per_atom": 2.7, "centre_eV": -2.58, "lower_mark_eV": -5.3, "upper_mark_eV": -0.4}}, "states_at_the_fermi_level_per_eV_per_atom": 0.76, "mean_states_per_eV_per_atom_in_ranges_from_the_fermi_level": {"−1.5 to 0 eV": 0.54, "−0.3 to 0 eV": 0.65, "0 to 0.3 eV": 0.78, "0 to 1.5 eV": 0.63}, "shares_at_the_fermi_level_percent": {"La 5d": 48, "Ga 4p": 25, "Cu 3d": 10, "La 4f": 4, "Ga 4s": 1, "the rest": 13}, "states_at_the_fermi_level_per_eV_per_atom_of_its_element": {"La 5d": 1.46, "La 4f": 0.11, "Cu 3d": 0.15, "Ga 4s": 0.026, "Ga 4p": 0.77}}, "structure": {"cell": {"a": 4.225, "c": 10.096}, "sites": [["La", "2c", "1/3", "2/3", 0.25], ["Cu", "4f", "1/3", "2/3", 0.5464], ["Ga", "2a", 0, 0, 0]], "relaxed_in": "r²SCAN", "starting_structure": "a calculated one from the Alexandria database"}, "ground_state": {"method": "r²SCAN", "program": "our DFT code", "energy_above_hull_meV_per_atom": 47, "magnetic_order": "ferromagnetic", "kind_of_order_is_decided_in_this_method": false}, "notes_on_the_results": {"notes": ["Within 1.5 eV of the Fermi level the density of states, per eV and atom and averaged over about 0.1 eV, is highest (1.06) at +1.20 eV. It stays above half of that from +0.98 to +1.43 eV. Within 1.5 eV of the Fermi level it is lowest (0.26) at +0.70 eV.", "The remaining notes are on the crystal's structure and ground state.", "The magnetic order is undecided, since the lowest states are too close to rank with confidence. DFT often gives a metal weak moments that the real one lacks, so this one's may not be real."]}, "run_times": {"this_property": ["Our DFT code, r²SCAN single point with density of states (8 atoms, 400 k-points, 2,268-point k-mesh for the density of states, spin-polarised): 58 s on 16 vCPUs (Intel Xeon)."]}}